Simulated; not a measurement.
{"formula": "La2IrAu3Ga4", "space_group": "P-4m2", "property": "Mössbauer parameters", "of": {"nucleus": "193Ir"}, "method": {"name": "r²SCAN", "program": "dft", "known_error": "These runs use's own PAW data, which differ from the ground state's."}, "notes": ["Spin–orbit coupling is left out, which can move the gradients at and beside Ir and Au. In our tests it moved some heavy elements' by next to nothing, and Bi's in Bi₂Se₃ by over half."], "structure": {"cell": {"a": 4.381, "c": 10.561}, "sites": [["La", "2g", 0, 0.5, 0.249], ["Ir", "1a", 0, 0, 0], ["Au", "1b", 0.5, 0.5, 0], ["Au", "2g", 0, 0.5, 0.6347], ["Ga", "1c", 0.5, 0.5, 0.5], ["Ga", "1d", 0, 0, 0.5], ["Ga", "2g", 0, 0.5, 0.8762]], "relaxed_in": "r²SCAN", "starting_structure": "a calculated one from the Alexandria database"}, "values": {"sites": {"Ir": {"isomer_shift_mm_per_s": 0.0, "quadrupole_splitting_mm_per_s": -1.35, "Vzz_1e21_V_per_m2": -8.73, "asymmetry": 0, "Vzz_axis": "along c"}}}, "ground_state": {"method": "r²SCAN", "program": "dft", "energy_above_hull_meV_per_atom": 38, "magnetic_order": "none"}, "notes_on_the_results": {"notes": ["The parameters are for atoms at rest. Velocities are for the γ ray of 73 keV. The splitting has the sign of eQVzz, for the ground level's tabulated quadrupole moment Q of +751 mb (Stone, IAEA, INDC(NDS)-0833, 2021).", "At Ir, a coarser mesh of k-points changes the quadrupole splitting by 0.07 mm/s.", "By Löwdin's projections in the DFT code, Ir's d orbitals hold 8.13 electrons, and dxy + dx²−y² − (dxz + dyz)/2 − dz² is −0.13, with z along the axis of Vzz. These counts move charge from anions to cations, so they compare only between sites with like neighbours, and to about 0.03 electron. A positive imbalance makes Vzz more positive, but uneven p orbitals, which aren't counted, often outweigh it.", "The isomer shift is against Ir metal, from the density at the nucleus by a straight line that is fitted to the measured shifts of 7 sites. So few sites make the known error itself unsure, and five of them are complex ions, which we calculated in salts of our own choice."]}, "run_times": {"this_property": ["r²SCAN single point with electric field gradients (10 atoms, 1,960 k-points): 3.4 min on 4 vCPUs (Intel Xeon).", "r²SCAN single point with electric field gradients on a coarser k-mesh as a check (10 atoms, 968 k-points): 92 s on 4 vCPUs (Intel Xeon).", "r²SCAN single point (10 atoms, 432 k-points): 37 s on 4 vCPUs (AMD EPYC).", "Together these used 22 vCPU-minutes."]}}